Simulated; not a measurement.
{"formula": "Y2Au6In", "space_group": "C2/m", "property": "relaxed structure and formation energy", "method": {"name": "r²SCAN", "program": "dft", "known_error": "On alloys and other crystals with few anions or none in our tests, it missed measured formation enthalpies by 0.05 eV per atom and volumes by 1.5% on average. Its competing phases and elements may have used any of our builds. Put on one zero, their energies agreed within 0.13 meV per atom in nine of ten, but about one magnetic run in fifty ended in another state."}, "notes": ["A learned potential took the relaxation's first steps, and DFT finished it. No distortion of lower symmetry was looked for, except any that an order of spins or orbitals brings, so the crystal may be unstable against one.", "The values with spin–orbit coupling rest on a further run, with no atom moved. All the others leave it out.", "The hull is built from a list of measured and predicted phases of these elements, in the same method. Most of those were relaxed by a learned potential and then loosely by DFT, which in a few left the potential's cell as it was.", "In our tests the cohesive energies of 22 transition metals missed by 0.4 eV per atom on average, and a compound carries its elements' errors in proportion.", "The states at the Fermi level are averaged over about 0.1 eV.", "A label such as Au1 counts that element's sites, in the structure's order.", "The formation energy is relative to hcp Y (ferromagnetic in r²SCAN, unlike the real metal; the moments lower that metal by about 40 meV per Y atom), fcc Au and tetragonal In.", "Our list of phases has no other structure of this formula, so none was compared."], "values": {"formation_energy_eV_per_atom": -0.655, "energy_above_hull_meV_per_atom": 61, "cohesive_energy_eV_per_atom": 4.12, "band_gap_eV": 0.0, "states_at_fermi_level_per_eV_per_atom": 0.34, "unenhanced_sommerfeld_coefficient_mJ_per_K2_per_mol_of_atoms": 0.81, "density_g_per_cm3": 13.36, "volume_Å3_per_atom": 20.36, "magnetic_order": "none", "formation_energy_with_spin_orbit_eV_per_atom": -0.656, "band_gap_with_spin_orbit_eV": 0.0, "states_at_fermi_level_with_spin_orbit_per_eV_per_atom": 0.34, "dimensions_of_bonding": 3, "is_polar": false, "nearest_neighbours_Å": {"Au–Au": 2.85, "Au–In": 2.94, "Y–Au": 2.98}, "neighbours": {"Y": "10 Au at 2.98 to 3.04 Å", "Au1": "5 Au at 2.85 to 3.20 Å, 3 In (1 at 2.94, 1 at 3.01 and 1 at 3.05 Å) and 2 Y at 2.98 Å", "Au2": "5 Au at 2.92 to 3.06 Å, 4 Y at 2.98 to 3.04 Å and 1 In at 3.08 Å", "In": "10 Au at 2.94 to 3.08 Å"}, "shortest_distances_of_other_pairs_Å": {"Y–In": 3.6, "Y–Y": 3.84}, "lowest_mixture_of_other_formulas": [{"formula": "YAu3", "space_group": "Pmmn", "share_of_atoms": 0.635, "formation_energy_eV_per_atom": -0.759, "structure_is_from": "the Materials Project"}, {"formula": "Y4Au10In3", "space_group": "Cmce", "share_of_atoms": 0.27, "formation_energy_eV_per_atom": -0.759, "structure_is_by_analogy": true}, {"formula": "AuIn2", "space_group": "Fm-3m", "share_of_atoms": 0.095, "formation_energy_eV_per_atom": -0.312, "structure_is_from": "the Materials Project"}], "energy_above_that_mixture_meV_per_atom": 61}, "structure": {"cell": {"a": 5.22, "b": 15.708, "c": 5.142, "beta": 119.62}, "sites": [["Y", "4g", 0, 0.1602, 0], ["Au", "4i", 0.3531, 0, 0.1809], ["Au", "8j", 0.1626, 0.33, 0.3264], ["In", "2c", 0, 0, 0.5]], "relaxed_in": "r²SCAN", "before_relaxation": {"source": "a calculated one from the Alexandria database", "space_group": "C2/m", "cell": {"a": 5.269, "b": 15.769, "c": 5.201, "beta": 119.56}, "sites": [["Y", "4g", 0, 0.1603, 0], ["Au", "4i", 0.3509, 0, 0.1802], ["Au", "8j", 0.1617, 0.3301, 0.3263], ["In", "2c", 0, 0, 0.5]]}}, "notes_on_the_results": {"notes": ["No lower state came from starting with parallel or opposed spins."]}, "run_times": {"relaxation_and_ground_state": ["The learned potential PET-MAD, first guess at the structure, which DFT may not use (9 atoms): 14 s on 4 vCPUs (AMD EPYC).", "r²SCAN single point, 2 runs (9 atoms): 22 s (192 k-points, light settings) and 24 s (60 k-points, spin-polarised) on 4 vCPUs (Intel Xeon).", "r²SCAN single point, 9 runs: from 8 s (9 atoms, 192 k-points, spin-polarised, light settings) to 26 s (18 atoms, 96 k-points, spin-polarised, light settings) on 16 vCPUs, summing to 1.9 min.", "r²SCAN relaxation, 2 runs (9 atoms, 5 steps): 9 s (224 k-points) and 19 s (480 k-points) on 16 vCPUs (AMD EPYC).", "r²SCAN single point with band energies (9 atoms, 280 k-points, bands at 320 k-points): 21 s on 16 vCPUs (Intel Xeon).", "r²SCAN single point with density of states (9 atoms, 96 k-points, 768-point k-mesh for the density of states): 9 s on 16 vCPUs (AMD EPYC).", "r²SCAN+SOC single point with density of states (9 atoms, 96 k-points, 768-point k-mesh for the density of states): 45 s on 16 vCPUs (Intel Xeon).", "Together these used 62 vCPU-minutes."]}}